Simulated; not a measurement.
{"material": "Be on GaN(10-10)", "family": "contacts to nitride semiconductors", "design": {"semiconductor": "GaN", "face": "(10-10)", "contact": "Be"}, "name": "Be on GaN(10-10)", "semiconductor": "GaN", "semiconductor_face": "(10-10)", "contact": "Be", "contact_structure": "hcp", "contact_space_group": "P6_3/mmc", "spin": "none, so any magnetic order is left out", "terminating_element": null, "segregated_element": null, "method": "Periodic cells of alternating semiconductor and contact, each with two interfaces and its own orientation of the contact, which takes the strain. The learned potential PET-MAD chose each cell's endings and arrangement. Our DFT code then relaxed all but the semiconductor's middle in r²SCAN (PAW, 480 eV). A barrier joins r²SCAN's Fermi level to the bulk's HSE06 band edges through the electrostatic potential in that middle, with spin–orbit coupling in the valence edge. It and the interface energy are means of the cell's two interfaces. The interface energy is against the bulk semiconductor and the strained contact, whose strain energy is the learned potential's, at the chemical potentials given, which are in the middle of any range that is left free, and against the pure element for any added atoms. That with no reservoir has each cell at the potentials that favour it least, of those that the two crystals allow. A relaxation has settled once its forces are under 0.12 eV/Å and the next step promises under 0.03 eV, or once they are under 0.35 eV/Å and two steps have gained under 0.03 eV.", "check_against_measurements": {"summary": "This method failed its comparison with measurements on such contacts. Against published electron barriers of 13 contacts on GaN and AlN, it was 1.16 eV off (root mean square), though studies of n-type and p-type layers differ by more than that among themselves. Within one study, the difference between two contacts was 1.00 eV off, which is worse than the 0.42 eV of predicting none. AlGaN₂, BN, most compounds and interface energies are unchecked. That comparison came before the search was made to favour stoichiometric faces, and a rerun of most of its cases was still worse than predicting none. The calculated gaps of GaN and AlN are 3.15 and 5.61 eV, against a measured 3.43 (Liu et al., MRS Proceedings) and 6.02 (Physical Review B 82, 075208, 2010). So these values are this method's, and aren't known to be a real contact's.", "properties": {}}, "notes": ["every interface is clean and at 0 K; the search lets the outer 3 to 4 Å of each crystal mix, which for a reactive metal can take up most or all of the contact, as that may be only 11 Å thick", "the search is short and can miss the lowest arrangement, and the barriers have no image lowering or band bending", "the k-mesh is shifted to leave out the zone's centre, so states at a band's very edge aren't sampled; a negative barrier means that the Fermi level lies in the band, and its size is rough", "VASP supplied the band edges' small steps from the k-mesh to the true extrema, and the spin–orbit shift", "in choosing the cells, any more or less N than a stoichiometric face has was priced at whichever end of the semiconductor's range of chemical potentials favours it least"], "caution": "Some of these results are doubtful; see the notes after them.", "electron_barrier_eV": 0.8, "hole_barrier_eV": 2.35, "hse06_band_gap_eV": 3.15, "interface_energy_J_per_m2": 0.42, "interface_energy_with_no_reservoir_J_per_m2": 0.82, "values_are": "means over the cells", "cells_without_a_result": 0, "barrier_standard_error_eV": 0.19, "barrier_standard_error_is": "from the 0.27 eV by which such a contact's cells usually scatter", "chemical_potentials_against_the_elements_eV": {"Ga": -0.65, "N": -0.65, "Be": 0.0}, "cells": [{"contact_face": "(0001)", "contact_strains_percent": [6.5, 0.1], "area_angstrom2": 33.1, "formula": "Be60Ga32N35", "electron_barrier_eV": 0.72, "hole_barrier_eV": 2.43, "interface_energy_J_per_m2": 0.25, "rough_electron_barriers_at_the_semiconductors_upper_and_lower_faces_from_the_field_in_its_middle_eV": [0.87, 0.57], "k_mesh": [6, 6, 1], "largest_force_eV_per_angstrom": 0.137, "relaxation_settled": true, "thickest_mixed_layer_angstrom": 2.3, "contact_atoms": 60, "contact_atoms_over_3.6_angstrom_from_the_semiconductors": 34, "structure_from_the_learned_potential": {"lattice_angstrom": [[3.188, 5.194, 0.0], [-3.188, 5.194, 0.0], [2.215, -0.779, 38.965]], "species": ["Be", "Be", "Be", "Be", "Be", "Be", "Be", "N", "Be", "Be", "Be", "N", "N", "Be", "Be", "N", "N", "Ga", "Ga", "Ga", "Ga", "N", "N", "N", "N", "Ga", "Ga", "Ga", "N", "Ga", "N", "Ga", "N", "Ga", "N", "Ga", "N", "Ga", "N", "Ga", "N", "Ga", "N", "Ga", "N", "Ga", "N", "Ga", "N", "Ga", "N", "Ga", "N", "Ga", "N", "Ga", "N", "Ga", "N", "Ga", "Ga", "N", "N", "N", "N", "Ga", "Ga", "Ga", "Ga", "N", "N", "N", "Ga", "N", "Ga", "Be", "Ga", "N", "N", "Be", "Be", "Be", "Ga", "Be", "Be", "Be", "Be", "Be", "Be", "Be", "Be", "Be", "Be", "Be", "Be", "Be", "Be", "Be", "Be", "Be", "Be", "Be", "Be", "Be", "Be", "Be", "Be", "Be", "Be", "Be", "Be", "Be", "Be", "Be", "Be", "Be", "Be", "Be", "Be", "Be", "Be", "Be", "Be", "Be", "Be", "Be", "Be"], "cartesian_positions_angstrom": [[2.316, 3.988, -13.242], [0.781, 7.749, -13.22], [0.051, 3.384, -13.17], [-1.478, 7.023, -13.146], [0.541, 5.522, -13.138], [-1.776, 4.77, -13.032], [-0.447, 1.108, -12.884], [1.282, 6.603, -12.011], [1.423, 3.16, -11.447], [-1.465, 2.901, -11.391], [0.073, 6.059, -11.069], [1.585, 3.433, -9.921], [-1.582, 3.416, -9.905], [-1.687, 5.053, -9.655], [1.712, 5.068, -9.639], [-0.015, 5.83, -9.443], [0.01, 0.581, -9.231], [0.0, 7.851, -9.154], [0.001, 2.553, -9.149], [-0.003, 5.172, -7.362], [0.002, 10.38, -7.342], [0.003, 3.233, -7.328], [-0.003, 8.413, -7.314], [1.581, 5.83, -6.467], [-1.583, 5.829, -6.461], [1.595, 7.79, -6.416], [-1.594, 7.789, -6.411], [1.591, 5.193, -4.589], [1.593, 3.24, -4.593], [-1.591, 5.191, -4.587], [-1.594, 3.239, -4.595], [0.0, 2.599, -3.682], [0.0, 0.642, -3.682], [0.0, 7.792, -3.682], [0.0, 5.836, -3.682], [0.0, 0.002, -1.841], [0.0, 8.433, -1.841], [0.0, 5.196, -1.841], [0.0, 3.239, -1.841], [1.594, 2.599, -0.92], [-1.594, 5.836, -0.92], [-1.594, 2.599, -0.92], [1.594, 5.836, -0.92], [-1.594, 5.196, 0.92], [-1.594, 3.239, 0.92], [1.594, 5.196, 0.92], [1.594, 3.239, 0.92], [0.0, 7.792, 1.841], [0.0, 5.836, 1.841], [0.0, 2.599, 1.841], [0.0, 0.642, 1.841], [0.0, 5.196, 3.682], [0.0, 3.239, 3.682], [0.0, 0.002, 3.682], [0.0, 8.433, 3.682], [-1.593, 2.6, 4.593], [1.593, 5.839, 4.599], [1.594, 2.6, 4.592], [-1.594, 5.838, 4.598], [-1.593, 5.195, 6.424], [1.593, 5.197, 6.426], [1.595, 3.242, 6.44], [-1.593, 3.239, 6.443], [0.002, 0.647, 7.344], [-0.003, 5.836, 7.352], [-0.002, 7.793, 7.35], [0.004, 2.604, 7.353], [-0.003, 10.385, 9.156], [-0.001, 5.197, 9.175], [-0.011, 8.428, 9.206], [0.015, 3.239, 9.217], [1.595, 5.886, 10.052], [1.599, 7.819, 10.102], [-1.604, 5.803, 10.126], [-1.596, 7.771, 10.155], [-1.633, 5.005, 11.517], [1.68, 5.321, 11.88], [1.684, 3.386, 11.903], [-1.694, 3.377, 11.979], [-0.048, 8.761, 12.609], [1.822, 7.288, 13.145], [0.94, 2.795, 13.209], [-0.362, 6.22, 13.246], [0.367, 0.642, 13.342], [-1.202, 4.17, 13.39], [-0.102, 1.864, 15.029], [2.692, 4.724, 15.047], [0.376, 4.086, 15.061], [-0.98, 7.736, 15.106], [-1.484, 5.481, 15.156], [0.924, 6.263, 15.175], [-1.905, 3.249, 15.191], [1.329, 4.985, 16.878], [1.79, 7.218, 16.916], [-0.954, 4.257, 16.91], [-0.048, 8.701, 16.873], [-0.514, 6.48, 16.909], [-2.786, 5.737, 16.909], [0.847, 2.767, 16.879], [2.653, 4.765, 18.677], [-0.072, 1.8, 18.67], [0.38, 4.025, 18.679], [-1.905, 3.285, 18.678], [0.832, 6.248, 18.682], [-1.44, 5.51, 18.687], [-0.99, 7.736, 18.676], [1.317, 4.992, 20.458], [1.774, 7.217, 20.453], [-0.962, 4.251, 20.464], [-0.053, 8.701, 20.454], [-0.507, 6.475, 20.464], [-2.78, 5.732, 20.452], [0.86, 2.766, 20.452], [2.644, 4.767, 22.237], [-0.077, 1.805, 22.221], [0.375, 4.024, 22.242], [-1.9, 3.285, 22.229], [0.827, 6.248, 22.239], [-1.436, 5.505, 22.256], [-0.993, 7.737, 22.234], [1.32, 4.982, 24.062], [1.758, 7.194, 23.992], [-0.951, 4.267, 24.081], [-0.031, 8.713, 24.012], [-0.55, 6.487, 24.042], [-2.774, 5.737, 23.947], [0.852, 2.762, 24.032]]}, "structure_relaxed_in_r2scan": {"lattice_angstrom": [[3.188, 5.194, 0.0], [-3.188, 5.194, 0.0], [2.171, -0.682, 38.91]], "species": ["Be", "Be", "Be", "Be", "Be", "Be", "Be", "N", "Be", "Be", "Be", "N", "N", "Be", "Be", "N", "N", "Ga", "Ga", "Ga", "Ga", "N", "N", "N", "N", "Ga", "Ga", "Ga", "N", "Ga", "N", "Ga", "N", "Ga", "N", "Ga", "N", "Ga", "N", "Ga", "N", "Ga", "N", "Ga", "N", "Ga", "N", "Ga", "N", "Ga", "N", "Ga", "N", "Ga", "N", "Ga", "N", "Ga", "N", "Ga", "Ga", "N", "N", "N", "N", "Ga", "Ga", "Ga", "Ga", "N", "N", "N", "Ga", "N", "Ga", "Be", "Ga", "N", "N", "Be", "Be", "Be", "Ga", "Be", "Be", "Be", "Be", "Be", "Be", "Be", "Be", "Be", "Be", "Be", "Be", "Be", "Be", "Be", "Be", "Be", "Be", "Be", "Be", "Be", "Be", "Be", "Be", "Be", "Be", "Be", "Be", "Be", "Be", "Be", "Be", "Be", "Be", "Be", "Be", "Be", "Be", "Be", "Be", "Be", "Be", "Be", "Be"], "cartesian_positions_angstrom": [[2.359, 3.878, -13.188], [0.81, 7.655, -13.156], [0.125, 3.291, -13.116], [-1.429, 6.911, -13.022], [0.66, 5.398, -13.041], [-1.697, 4.672, -12.94], [-0.384, 1.029, -12.774], [1.338, 6.529, -11.955], [1.44, 3.13, -11.422], [-1.389, 2.847, -11.384], [0.003, 6.12, -11.096], [1.583, 3.463, -9.897], [-1.58, 3.418, -9.906], [-1.697, 5.067, -9.695], [1.692, 5.114, -9.674], [-0.029, 5.854, -9.434], [0.003, 0.604, -9.221], [-0.0, 7.874, -9.156], [0.005, 2.581, -9.135], [-0.01, 5.203, -7.402], [-0.002, 10.396, -7.357], [-0.001, 3.26, -7.305], [-0.004, 8.433, -7.297], [1.575, 5.845, -6.465], [-1.586, 5.846, -6.459], [1.592, 7.804, -6.417], [-1.598, 7.806, -6.413], [1.588, 5.197, -4.605], [1.594, 3.244, -4.582], [-1.59, 5.195, -4.602], [-1.594, 3.242, -4.584], [0.0, 2.599, -3.682], [0.0, 0.642, -3.682], [0.0, 7.792, -3.682], [0.0, 5.836, -3.682], [0.0, 0.002, -1.841], [0.0, 8.433, -1.841], [0.0, 5.196, -1.841], [0.0, 3.239, -1.841], [1.594, 2.599, -0.92], [-1.594, 5.836, -0.92], [-1.594, 2.599, -0.92], [1.594, 5.836, -0.92], [-1.594, 5.196, 0.92], [-1.594, 3.239, 0.92], [1.594, 5.196, 0.92], [1.594, 3.239, 0.92], [0.0, 7.792, 1.841], [0.0, 5.836, 1.841], [0.0, 2.599, 1.841], [0.0, 0.642, 1.841], [0.0, 5.196, 3.682], [0.0, 3.239, 3.682], [0.0, 0.002, 3.682], [0.0, 8.433, 3.682], [-1.595, 2.6, 4.6], [1.593, 5.839, 4.594], [1.593, 2.601, 4.601], [-1.595, 5.84, 4.592], [-1.6, 5.2, 6.427], [1.585, 5.203, 6.431], [1.586, 3.248, 6.44], [-1.602, 3.245, 6.44], [-0.004, 0.655, 7.334], [-0.012, 5.844, 7.344], [-0.009, 7.8, 7.36], [-0.007, 2.61, 7.361], [-0.018, 10.402, 9.161], [-0.013, 5.211, 9.183], [-0.024, 8.445, 9.198], [-0.002, 3.256, 9.206], [1.584, 5.912, 10.035], [1.584, 7.841, 10.11], [-1.617, 5.806, 10.126], [-1.612, 7.784, 10.157], [-1.678, 5.035, 11.554], [1.638, 5.337, 11.877], [1.63, 3.431, 11.873], [-1.711, 3.37, 11.994], [-0.1, 8.714, 12.639], [1.858, 7.296, 13.116], [1.008, 2.746, 13.184], [-0.373, 6.226, 13.244], [0.361, 0.644, 13.335], [-1.231, 4.165, 13.4], [-0.102, 1.865, 14.997], [2.732, 4.702, 15.022], [0.414, 4.084, 15.034], [-0.941, 7.727, 15.049], [-1.468, 5.458, 15.174], [0.959, 6.24, 15.167], [-1.875, 3.223, 15.2], [1.365, 4.964, 16.868], [1.814, 7.199, 16.911], [-0.911, 4.237, 16.91], [-0.019, 8.686, 16.866], [-0.475, 6.457, 16.901], [-2.755, 5.713, 16.905], [0.867, 2.74, 16.86], [2.68, 4.748, 18.677], [-0.043, 1.791, 18.662], [0.414, 4.016, 18.677], [-1.88, 3.275, 18.683], [0.865, 6.237, 18.683], [-1.407, 5.495, 18.69], [-0.959, 7.719, 18.66], [1.344, 4.981, 20.466], [1.801, 7.199, 20.458], [-0.929, 4.239, 20.469], [-0.022, 8.685, 20.452], [-0.474, 6.461, 20.473], [-2.745, 5.716, 20.451], [0.888, 2.752, 20.454], [2.67, 4.756, 22.248], [-0.049, 1.802, 22.227], [0.406, 4.014, 22.262], [-1.875, 3.278, 22.228], [0.856, 6.24, 22.258], [-1.402, 5.494, 22.266], [-0.959, 7.723, 22.237], [1.356, 4.972, 24.098], [1.775, 7.183, 24.004], [-0.921, 4.242, 24.096], [0.006, 8.703, 24.012], [-0.525, 6.476, 24.075], [-2.746, 5.734, 23.962], [0.889, 2.751, 24.046]]}}, {"contact_face": "(0001)", "contact_strains_percent": [5.1, -3.2], "area_angstrom2": 49.7, "formula": "Be88Ga45N48", "electron_barrier_eV": 0.88, "hole_barrier_eV": 2.27, "interface_energy_J_per_m2": 0.6, "k_mesh": [4, 4, 1], "largest_force_eV_per_angstrom": 0.06, "relaxation_settled": true, "thickest_mixed_layer_angstrom": 1.7, "contact_atoms": 88, "contact_atoms_over_3.6_angstrom_from_the_semiconductors": 46, "structure_from_the_learned_potential": {"lattice_angstrom": [[3.188, 5.194, 0.0], [-6.377, 5.194, 0.0], [0.151, 2.632, 36.183]], "species": ["Be", "Be", "Be", "Be", "Be", "Be", "Be", "Be", "Be", "Be", "Be", "Be", "Be", "Be", "Be", "Be", "Be", "Be", "Be", "Be", "N", "N", "Ga", "Ga", "N", "Be", "Ga", "N", "Ga", "Ga", "N", "N", "N", "N", "N", "Ga", "Ga", "Ga", "Ga", "N", "Ga", "N", "Ga", "N", "Ga", "N", "Ga", "N", "Ga", "N", "Ga", "N", "Ga", "N", "Ga", "N", "Ga", "N", "Ga", "N", "Ga", "N", "Ga", "N", "Ga", "N", "Ga", "N", "Ga", "N", "Ga", "N", "Ga", "N", "Ga", "N", "Ga", "N", "Ga", "N", "Ga", "N", "Ga", "N", "Ga", "N", "Ga", "Ga", "Ga", "N", "N", "N", "N", "N", "N", "Ga", "Ga", "Ga", "Ga", "Ga", "Ga", "N", "N", "N", "N", "Ga", "N", "Ga", "N", "Ga", "Be", "Be", "Be", "N", "N", "N", "Be", "Be", "Be", "Be", "Be", "Ga", "Be", "Be", "Be", "Be", "Be", "Be", "Be", "Be", "Be", "Be", "Be", "Be", "Be", "Be", "Be", "Be", "Be", "Be", "Be", "Be", "Be", "Be", "Be", "Be", "Be", "Be", "Be", "Be", "Be", "Be", "Be", "Be", "Be", "Be", "Be", "Be", "Be", "Be", "Be", "Be", "Be", "Be", "Be", "Be", "Be", "Be", "Be", "Be", "Be", "Be", "Be", "Be", "Be", "Be", "Be", "Be", "Be", "Be", "Be"], "cartesian_positions_angstrom": [[0.012, 1.047, -12.331], [-0.516, 5.789, -12.31], [-4.635, 7.494, -12.3], [-2.943, 8.962, -12.284], [-0.76, 8.102, -12.257], [-2.261, 4.441, -12.246], [-1.96, 1.95, -12.236], [-0.197, 3.395, -12.217], [-4.421, 5.192, -12.136], [-2.558, 6.692, -12.132], [1.507, 4.85, -12.134], [-1.659, 3.299, -10.592], [-4.34, 8.55, -10.548], [-2.013, 8.329, -10.536], [-3.015, 10.18, -10.509], [0.081, 4.718, -10.429], [-3.336, 4.725, -10.324], [-4.68, 6.384, -9.936], [1.592, 6.258, -9.926], [-1.638, 6.13, -9.866], [0.035, 0.81, -9.234], [-0.025, 5.882, -9.222], [0.107, 2.797, -9.174], [-0.132, 7.909, -9.161], [-3.193, 5.938, -9.137], [-3.178, 7.63, -8.82], [-3.178, 10.362, -7.425], [-3.19, 8.404, -7.376], [-0.001, 5.217, -7.347], [-3.197, 5.18, -7.314], [0.01, 3.274, -7.313], [-3.199, 3.233, -7.303], [1.616, 5.833, -6.476], [-4.804, 5.828, -6.452], [-1.596, 5.836, -6.435], [-1.582, 2.591, -6.434], [-4.775, 7.79, -6.423], [-1.615, 7.792, -6.408], [-1.592, 5.19, -4.586], [-1.594, 3.234, -4.604], [-4.788, 5.198, -4.594], [-1.597, 8.437, -4.591], [1.599, 5.198, -4.606], [1.596, 3.241, -4.6], [-3.188, 2.599, -3.682], [0.0, 5.836, -3.682], [-3.188, 7.792, -3.682], [-3.188, 5.836, -3.682], [0.0, 2.599, -3.682], [0.0, 0.642, -3.682], [0.0, 5.196, -1.841], [0.0, 3.239, -1.841], [-3.188, 5.196, -1.841], [-3.188, 3.239, -1.841], [0.0, 0.002, -1.841], [-3.188, 8.433, -1.841], [-1.594, 2.599, -0.92], [1.594, 5.836, -0.92], [-1.594, 7.792, -0.92], [-1.594, 5.836, -0.92], [1.594, 2.599, -0.92], [-4.783, 5.836, -0.92], [1.594, 5.196, 0.92], [1.594, 3.239, 0.92], [-1.594, 5.196, 0.92], [-1.594, 3.239, 0.92], [-4.783, 5.196, 0.92], [-1.594, 8.433, 0.92], [0.0, 2.599, 1.841], [0.0, 0.642, 1.841], [-3.188, 2.599, 1.841], [0.0, 5.836, 1.841], [-3.188, 7.792, 1.841], [-3.188, 5.836, 1.841], [0.0, 0.002, 3.682], [-3.188, 8.433, 3.682], [0.0, 5.196, 3.682], [0.0, 3.239, 3.682], [-3.188, 5.196, 3.682], [-3.188, 3.239, 3.682], [1.596, 2.6, 4.596], [-4.782, 5.838, 4.6], [-1.593, 2.598, 4.595], [1.594, 5.836, 4.601], [-1.595, 7.795, 4.595], [-1.597, 5.838, 4.595], [-1.602, 5.194, 6.416], [-4.781, 5.197, 6.427], [1.596, 5.198, 6.43], [-1.596, 8.436, 6.444], [1.6, 3.241, 6.447], [-1.591, 3.237, 6.447], [-0.015, 5.84, 7.326], [0.007, 0.639, 7.351], [-3.188, 5.84, 7.354], [-0.001, 7.795, 7.348], [0.01, 2.595, 7.354], [-3.185, 7.798, 7.364], [-0.029, 5.206, 9.137], [-3.189, 5.2, 9.175], [-3.181, 10.402, 9.182], [0.03, 3.247, 9.206], [-3.203, 3.24, 9.205], [-3.173, 8.429, 9.234], [1.574, 5.913, 9.987], [-1.584, 2.645, 10.095], [-4.779, 5.838, 10.137], [-1.586, 7.733, 10.13], [-1.602, 5.794, 10.148], [-4.761, 7.82, 10.165], [1.356, 5.266, 11.39], [-4.642, 4.96, 11.482], [-1.63, 5.151, 11.693], [1.549, 3.716, 11.908], [-1.536, 3.424, 11.932], [-1.432, 8.524, 11.95], [0.007, 3.67, 12.648], [-3.07, 3.57, 12.647], [-1.521, 2.065, 12.98], [-1.797, 7.189, 13.007], [-4.129, 7.938, 13.069], [0.564, 1.108, 13.104], [1.908, 4.874, 13.245], [-0.009, 5.937, 13.244], [-3.497, 5.758, 13.268], [-2.018, 9.315, 13.346], [0.282, 7.324, 14.855], [-1.468, 5.867, 14.864], [-3.186, 4.428, 14.95], [0.876, 2.549, 14.981], [0.584, 4.814, 14.97], [-1.162, 3.503, 14.969], [-3.694, 9.142, 15.002], [-0.907, 1.087, 15.008], [-3.41, 6.884, 15.014], [-5.132, 5.379, 15.109], [-1.701, 8.22, 15.14], [0.174, 3.634, 16.757], [-0.092, 6.022, 16.749], [-2.109, 6.964, 16.796], [-4.158, 7.891, 16.788], [-1.549, 2.224, 16.776], [-3.547, 3.201, 16.768], [-2.424, 9.339, 16.828], [1.914, 5.049, 16.794], [-1.826, 4.625, 16.741], [-3.855, 5.556, 16.822], [0.468, 1.284, 16.81], [0.887, 2.537, 18.572], [0.596, 4.89, 18.566], [-1.419, 5.85, 18.558], [-3.447, 6.802, 18.577], [-0.854, 1.11, 18.574], [0.316, 7.261, 18.554], [-1.703, 8.219, 18.583], [-3.744, 9.148, 18.585], [-1.139, 3.482, 18.559], [-3.153, 4.439, 18.57], [-5.188, 5.375, 18.591], [0.188, 3.644, 20.35], [-0.092, 6.013, 20.344], [-2.118, 6.974, 20.354], [-4.166, 7.893, 20.365], [-1.545, 2.232, 20.354], [-3.567, 3.196, 20.349], [-2.419, 9.313, 20.368], [1.927, 5.05, 20.353], [-1.828, 4.609, 20.345], [-3.859, 5.55, 20.358], [0.476, 1.275, 20.353], [0.883, 2.504, 22.142], [0.583, 4.896, 22.142], [-1.421, 5.883, 22.131], [-3.448, 6.811, 22.148], [-0.864, 1.103, 22.127], [0.315, 7.258, 22.121], [-1.685, 8.24, 22.156], [-3.742, 9.113, 22.171], [-1.151, 3.472, 22.145], [-3.144, 4.464, 22.148], [-5.191, 5.362, 22.129]]}, "structure_relaxed_in_r2scan": {"lattice_angstrom": [[3.188, 5.194, 0.0], [-6.377, 5.194, 0.0], [0.192, 2.645, 36.212]], "species": ["Be", "Be", "Be", "Be", "Be", "Be", "Be", "Be", "Be", "Be", "Be", "Be", "Be", "Be", "Be", "Be", "Be", "Be", "Be", "Be", "N", "N", "Ga", "Ga", "N", "Be", "Ga", "N", "Ga", "Ga", "N", "N", "N", "N", "N", "Ga", "Ga", "Ga", "Ga", "N", "Ga", "N", "Ga", "N", "Ga", "N", "Ga", "N", "Ga", "N", "Ga", "N", "Ga", "N", "Ga", "N", "Ga", "N", "Ga", "N", "Ga", "N", "Ga", "N", "Ga", "N", "Ga", "N", "Ga", "N", "Ga", "N", "Ga", "N", "Ga", "N", "Ga", "N", "Ga", "N", "Ga", "N", "Ga", "N", "Ga", "N", "Ga", "Ga", "Ga", "N", "N", "N", "N", "N", "N", "Ga", "Ga", "Ga", "Ga", "Ga", "Ga", "N", "N", "N", "N", "Ga", "N", "Ga", "N", "Ga", "Be", "Be", "Be", "N", "N", "N", "Be", "Be", "Be", "Be", "Be", "Ga", "Be", "Be", "Be", "Be", "Be", "Be", "Be", "Be", "Be", "Be", "Be", "Be", "Be", "Be", "Be", "Be", "Be", "Be", "Be", "Be", "Be", "Be", "Be", "Be", "Be", "Be", "Be", "Be", "Be", "Be", "Be", "Be", "Be", "Be", "Be", "Be", "Be", "Be", "Be", "Be", "Be", "Be", "Be", "Be", "Be", "Be", "Be", "Be", "Be", "Be", "Be", "Be", "Be", "Be", "Be", "Be", "Be", "Be", "Be"], "cartesian_positions_angstrom": [[-0.01, 1.036, -12.333], [-0.516, 5.772, -12.316], [-4.666, 7.493, -12.31], [-2.968, 8.944, -12.3], [-0.757, 8.089, -12.281], [-2.279, 4.437, -12.236], [-1.97, 1.942, -12.227], [-0.217, 3.371, -12.249], [-4.452, 5.157, -12.091], [-2.576, 6.694, -12.128], [1.494, 4.835, -12.081], [-1.642, 3.284, -10.588], [-4.316, 8.532, -10.554], [-2.011, 8.348, -10.546], [-3.044, 10.155, -10.485], [0.069, 4.695, -10.41], [-3.313, 4.707, -10.3], [-4.682, 6.363, -9.912], [1.595, 6.188, -9.944], [-1.633, 6.155, -9.826], [0.041, 0.808, -9.232], [-0.02, 5.881, -9.217], [0.138, 2.804, -9.182], [-0.138, 7.916, -9.166], [-3.187, 5.95, -9.138], [-3.188, 7.679, -8.841], [-3.176, 10.373, -7.418], [-3.187, 8.411, -7.372], [0.002, 5.219, -7.348], [-3.194, 5.188, -7.322], [0.016, 3.277, -7.307], [-3.199, 3.24, -7.298], [1.617, 5.839, -6.47], [-4.798, 5.835, -6.446], [-1.595, 5.841, -6.433], [-1.58, 2.598, -6.438], [-4.772, 7.796, -6.423], [-1.612, 7.797, -6.41], [-1.592, 5.19, -4.591], [-1.593, 3.236, -4.597], [-4.788, 5.198, -4.598], [-1.598, 8.439, -4.584], [1.599, 5.2, -4.609], [1.597, 3.244, -4.591], [-3.188, 2.599, -3.682], [0.0, 5.836, -3.682], [-3.188, 7.792, -3.682], [-3.188, 5.836, -3.682], [0.0, 2.599, -3.682], [0.0, 0.642, -3.682], [0.0, 5.196, -1.841], [0.0, 3.239, -1.841], [-3.188, 5.196, -1.841], [-3.188, 3.239, -1.841], [0.0, 0.002, -1.841], [-3.188, 8.433, -1.841], [-1.594, 2.599, -0.92], [1.594, 5.836, -0.92], [-1.594, 7.792, -0.92], [-1.594, 5.836, -0.92], [1.594, 2.599, -0.92], [-4.783, 5.836, -0.92], [1.594, 5.196, 0.92], [1.594, 3.239, 0.92], [-1.594, 5.196, 0.92], [-1.594, 3.239, 0.92], [-4.783, 5.196, 0.92], [-1.594, 8.433, 0.92], [0.0, 2.599, 1.841], [0.0, 0.642, 1.841], [-3.188, 2.599, 1.841], [0.0, 5.836, 1.841], [-3.188, 7.792, 1.841], [-3.188, 5.836, 1.841], [0.0, 0.002, 3.682], [-3.188, 8.433, 3.682], [0.0, 5.196, 3.682], [0.0, 3.239, 3.682], [-3.188, 5.196, 3.682], [-3.188, 3.239, 3.682], [1.596, 2.6, 4.6], [-4.782, 5.839, 4.594], [-1.593, 2.598, 4.6], [1.595, 5.837, 4.594], [-1.595, 7.795, 4.599], [-1.597, 5.84, 4.587], [-1.602, 5.196, 6.417], [-4.782, 5.2, 6.431], [1.599, 5.199, 6.432], [-1.596, 8.439, 6.439], [1.602, 3.243, 6.442], [-1.589, 3.24, 6.444], [-0.012, 5.846, 7.312], [0.007, 0.641, 7.349], [-3.187, 5.845, 7.343], [-0.002, 7.8, 7.35], [0.013, 2.595, 7.358], [-3.184, 7.801, 7.369], [-0.027, 5.21, 9.133], [-3.188, 5.206, 9.177], [-3.182, 10.403, 9.199], [0.036, 3.251, 9.196], [-3.204, 3.248, 9.193], [-3.17, 8.434, 9.227], [1.569, 5.908, 9.993], [-1.583, 2.643, 10.075], [-4.777, 5.84, 10.133], [-1.586, 7.74, 10.134], [-1.597, 5.795, 10.13], [-4.754, 7.823, 10.168], [1.302, 5.277, 11.416], [-4.608, 4.993, 11.519], [-1.592, 5.152, 11.682], [1.575, 3.71, 11.895], [-1.535, 3.405, 11.908], [-1.438, 8.522, 11.937], [0.012, 3.69, 12.602], [-3.065, 3.593, 12.607], [-1.515, 2.048, 12.936], [-1.747, 7.193, 12.997], [-4.132, 7.918, 13.06], [0.562, 1.107, 13.098], [1.909, 4.852, 13.227], [-0.008, 5.891, 13.233], [-3.489, 5.762, 13.244], [-1.905, 9.336, 13.362], [0.231, 7.341, 14.792], [-1.496, 5.857, 14.824], [-3.214, 4.421, 14.926], [0.869, 2.527, 14.969], [0.574, 4.78, 14.957], [-1.176, 3.479, 14.964], [-3.684, 9.128, 14.983], [-0.96, 1.075, 15.004], [-3.436, 6.87, 15.001], [-5.172, 5.365, 15.133], [-1.73, 8.223, 15.125], [0.175, 3.622, 16.749], [-0.074, 6.015, 16.747], [-2.109, 6.957, 16.787], [-4.16, 7.886, 16.792], [-1.553, 2.226, 16.78], [-3.56, 3.202, 16.749], [-2.41, 9.328, 16.841], [1.937, 5.039, 16.781], [-1.818, 4.621, 16.733], [-3.851, 5.562, 16.819], [0.466, 1.297, 16.809], [0.879, 2.53, 18.57], [0.595, 4.878, 18.565], [-1.426, 5.837, 18.55], [-3.458, 6.801, 18.586], [-0.872, 1.103, 18.576], [0.3, 7.261, 18.546], [-1.705, 8.215, 18.599], [-3.742, 9.14, 18.582], [-1.139, 3.482, 18.57], [-3.156, 4.43, 18.563], [-5.193, 5.372, 18.596], [0.193, 3.637, 20.352], [-0.082, 6.017, 20.353], [-2.117, 6.984, 20.366], [-4.168, 7.888, 20.382], [-1.549, 2.235, 20.376], [-3.571, 3.195, 20.346], [-2.413, 9.318, 20.38], [1.941, 5.047, 20.352], [-1.82, 4.603, 20.356], [-3.847, 5.552, 20.372], [0.479, 1.281, 20.362], [0.879, 2.505, 22.152], [0.575, 4.892, 22.151], [-1.429, 5.875, 22.136], [-3.454, 6.814, 22.168], [-0.879, 1.107, 22.143], [0.298, 7.255, 22.121], [-1.675, 8.241, 22.185], [-3.734, 9.117, 22.169], [-1.149, 3.465, 22.182], [-3.139, 4.45, 22.146], [-5.192, 5.356, 22.14]]}}], "notes_on_the_results": {"notes": ["in cell 1 the two interfaces together hold much more N than the semiconductor's formula gives, as the search could add and remove atoms; a real contact with less N to draw on could have another barrier", "in all of its cells the two crystals have mixed, so the interface isn't abrupt: the barrier there is that of the mixed layer found, and not of the contact's own crystal and face, and the interface energy includes the heat of that reaction, as far as this thin cell and short search let it go", "the search could add or remove atoms at the chemical potentials given, as if from a reservoir, and the interface energy includes what that gained; had the two crystals been their only source, with pure elements left over, the same cells would give 0.82 J/m², or less if those elements reacted in turn"]}, "run_times": ["structure search with the learned potential PET-MAD, 4 runs (127 to 234 atoms): 960 to 2,344 s each on 16 vCPUs (AMD EPYC).", "r²SCAN relaxation in our DFT code, 2 runs (127 to 181 atoms): 106 to 456 s each on 16 vCPUs (AMD EPYC, Intel Xeon).", "r²SCAN single point in our DFT code (127 atoms): 534 s on 16 vCPUs (AMD EPYC).", "r²SCAN single point in our DFT code (181 atoms): 145 s on 16 vCPUs (AMD EPYC)."]}